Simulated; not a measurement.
{"formula": "NbMnCoRu", "space_group": "F-43m", "property": "magnetocrystalline anisotropy and orbital moments", "method": {"name": "r²SCAN with spin–orbit coupling, by second variation with a local stand-in for r²SCAN's exchange–correlation kernel in the spins' response", "program": "dft", "known_error": "We haven't tested its orbital moments against measurements."}, "notes": ["Orbital moments are means over a site's atoms, within atomic spheres, in second variation, and positive where parallel to the atom's spin.", "The finest k-mesh has 729 points, with 44 empty bands and a smearing of 0.1 eV.", "The remaining notes are on the crystal's structure and ground state.", "r²SCAN puts the magnetic metals Cr, Fe and Co too low in energy beside many of their compounds, so one that has been made can seem unstable, most of all where that element is among its competing phases.", "r²SCAN can give a metal moments that are too large, or that the real one lacks, and can choose the wrong order."], "values": {"anisotropy_constant_MJ_per_m3": null, "spin_magnetisation_T": 1.04, "orbital_moments_μB": {"spins along a": {"Mn": 0.011, "Co": 0.044, "Ru": -0.002}}}, "structure": {"cell": {"a": 6.093}, "sites": [["Nb", "4a", 0, 0, 0], ["Mn", "4b", 0.5, 0.5, 0.5], ["Co", "4c", 0.25, 0.25, 0.25], ["Ru", "4d", 0.75, 0.75, 0.75]], "relaxed_in": "r²SCAN", "starting_structure": "a calculated one from the Alexandria database"}, "ground_state": {"method": "r²SCAN", "program": "dft", "energy_above_hull_meV_per_atom": 28, "magnetic_order": "ferromagnetic"}, "notes_on_the_results": {"notes": ["Spin–orbit coupling is added to the collinear state by second variation. In r²SCAN the spin moments within atomic spheres are Nb −0.18, Mn 3.72, Co 1.38, Ru 0.35 μB.", "The crystal and its order are cubic, so to second order in the coupling no direction is favoured. The fourth-order constant that is left isn't calculated. In a metal it is usually some hundredths of a MJ/m³, but can be much more where an atom has a large orbital moment."]}, "run_times": {"this_property": ["r²SCAN single point with force-theorem magnetic anisotropy (4 atoms, 9×9×9 k-mesh, spin-polarised): 45 s on 4 vCPUs (Intel Xeon)."]}}